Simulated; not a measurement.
{"formula": "Tl8HgS4", "space_group": "R-3m", "property": "band gap", "method": {"name": "HSE06, without phonons or spin–orbit coupling, but for the values that name the coupling", "program": "dft", "known_error": "In our tests HSE06 closed several narrow gaps, of up to 0.3 eV, and an optical one of 0.75 eV. A zero can also be false where the real crystal has a lower symmetry."}, "notes": ["The calculation keeps the crystal's symmetry, so it could miss a gap that needs orbitals or charges to order, or atoms to pair."], "caution": "The crystal's structure or ground state is in some doubt; see the notes after the results.", "structure": {"cell": {"a": 8.231, "c": 21.007}, "sites": [["Tl", "6c", 0, 0, 0.2488], ["Tl", "18h", 0.1617, 0.8383, 0.5797], ["Hg", "3a", 0, 0, 0], ["S", "3b", 0, 0, 0.5], ["S", "9d", 0.5, 0, 0.5]], "relaxed_in": "r²SCAN+rVV10", "starting_structure": "a calculated one from the Alexandria database"}, "values": {"band_gap_eV": 0.0, "band_gap_with_spin_orbit_eV": 0.0}, "ground_state": {"method": "r²SCAN+rVV10", "program": "dft", "energy_above_hull_meV_per_atom": 61, "band_gap_eV": 0.0, "band_gap_with_spin_orbit_eV": 0.0, "magnetic_order": "none"}, "notes_on_the_results": {"notes": ["The bands touch, cross or nearly do, so any gap is under 0.05 eV.", "The band edges aren't followed once the gap has closed, so how far the bands overlap or have crossed is unknown.", "When HSE06 is made self-consistent with spin–orbit coupling, any gap is still under 0.05 eV.", "The remaining notes are on the crystal's structure and ground state.", "The ground state's bands, in r²SCAN+rVV10, touch or overlap only slightly, and that functional can close a real gap."]}, "run_times": {"this_property": ["HSE06 single point with band energies (13 atoms, 50 k-points, bands at 2 k-points): 53 s on 16 vCPUs (Intel Xeon).", "HSE06+SOC single point with band energies (13 atoms, 50 k-points, bands at 2 k-points): 6.2 min on 32 vCPUs (Intel Xeon).", "Together these used 3.5 vCPU-hours."]}}